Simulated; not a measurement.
{"formula": "Ta3WB4", "space_group": "Amm2", "property": "orbital make-up of the electronic states", "method": {"name": "r²SCAN, with Löwdin's projections of the states", "program": "our DFT code", "known_error": "In our tests on 61 crystals, our DFT code and VASP agreed within 0.05 eV on a centre and 1 point on a share nine times in ten, but another choice of orbitals often changes a share by 10 to 60% of itself, and typically moves a centre by 0.1 eV, or by 0.3 for an early metal's d and 0.7 for a metal's p."}, "notes": ["Our DFT code projects the states on free atoms' orbitals, made orthogonal by Löwdin's method, and our own script averages over energy, so counts and shares are approximate.", "A shell's centre is the mean energy of the middle 80% of its filled states, over all its element's atoms, and its marks are the means around their 10% and 90% points. Its count includes its share of the bonds, so a formally empty shell has one too.", "Energies are from the Fermi level, and states are counted down to −17 eV. A shell may have gaps between its marks, so its centre is a mean and needn't be a level. Weight in a distant band can pull a mark far out, and the centre too.", "Densities of states are of both spins, and are converged to about 5%, except beside narrow peaks and in dips. Those at the Fermi level are averaged over about 0.1 eV, so beside a steep edge they take in its tail.", "The rest of the states lies in shells that aren't named, such as most elements' outer s, or in no orbital, as between the atoms. Most metals' empty p shells aren't projected on, so their neighbours' counts and shares take in part of that weight.", "These states are calculated without spin–orbit coupling, which would split Ta 5d and W 5d."], "structure": {"cell": {"a": 6.276, "b": 3.251, "c": 8.613}, "sites": [["Ta", "2a", 0, 0, 0], ["Ta", "4c", 0.2525, 0, 0.2915], ["W", "2b", 0.5, 0, 1.001], ["B", "2a", 0, 0, 0.7062], ["B", "2b", 0.5, 0, 0.7046], ["B", "4c", 0.2516, 0, 0.5844]], "relaxed_in": "r²SCAN", "starting_structure": "a calculated one, made by putting other elements into a structure from the Materials Project or the Crystallography Open Database and relaxing it with the learned potential PET-OMat"}, "values": {"filled_shells": {"Ta 5d": {"electrons_per_atom": 4.0, "centre_eV": -3.8, "lower_mark_eV": -8.2, "upper_mark_eV": -1.2}, "W 5d": {"electrons_per_atom": 4.9, "centre_eV": -3.91, "lower_mark_eV": -7.8, "upper_mark_eV": -1.2}, "B 2p": {"electrons_per_atom": 2.5, "centre_eV": -5.34, "lower_mark_eV": -9.6, "upper_mark_eV": -2.8}}, "states_at_the_fermi_level_per_eV_per_atom": 0.27, "mean_states_per_eV_per_atom_in_ranges_from_the_fermi_level": {"−1.5 to 0 eV": 0.2, "−0.3 to 0 eV": 0.26, "0 to 0.3 eV": 0.31, "0 to 1.5 eV": 0.34}, "shares_at_the_fermi_level_percent": {"Ta 5d": 58, "W 5d": 26, "B 2p": 13, "the rest": 3}, "states_at_the_fermi_level_per_eV_per_atom_of_its_element": {"Ta 5d": 0.42, "W 5d": 0.56, "B 2p": 0.07}}, "ground_state": {"method": "r²SCAN", "program": "our DFT code", "energy_above_hull_meV_per_atom": 1, "magnetic_order": "none"}, "notes_on_the_results": {"notes": ["Within 1.5 eV of the Fermi level the density of states, per eV and atom and averaged over about 0.1 eV, is highest (0.42) at +1.20 eV. Within 1.5 eV of the Fermi level it is lowest (0.12) at −0.75 eV."]}, "run_times": {"this_property": ["Our DFT code, r²SCAN single point with density of states (8 atoms, 864 k-points, 5,324-point k-mesh for the density of states): 63 s on 16 vCPUs (AMD EPYC)."]}}